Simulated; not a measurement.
{"material": "amorphous SiO₂/largely crystalline HfO₂ with an oxide layer of 75% Pa and 25% Ga", "family": "dipole layers between amorphous silica and largely crystalline hafnia", "design": {"dopant": "Pa", "codopant": "Ga", "share": 25}, "added_cations_1e14_per_cm2": {"Ga": 1.81, "Pa": 5.44}, "method": "Learned potentials made this structure. NEP89 quenched the two films, and PET-MAD relaxed them, and then, with every mass set to 25 u, melted the middle of the stack at 5000 K, held it at 3200 K for 4.5 ps, cooled it to 1400 K in 9 ps and then to 100 K, and relaxed it. r²SCAN at 500 eV (PAW, Γ point, dipole correction) then relaxed it for up to 12 steps, towards 0.12 eV/Å. Atoms tagged 0 stayed where the potentials put them, and those tagged 2 moved as one body. The undoped stacks' and crystalline oxides' values were calculated beforehand in the DFT code, with the same PAW files. A threshold shift is the vacuum step of a blank, which is the same stack with a layer of HfO₂, less this stack's.", "check_against_measurements": "This method missed its check: for six elements, differences between mean shifts were 0.32 V off, where 0.25 was allowed and predicting no change gives 0.44. That supports a large change's direction, and not its size. The other quantities are unchecked. No measured shift was compared for Ga. No measured shift was compared for Pa.", "limits": "There is no silicon channel, gate metal or fixed charge, and the layer was put at the interface by hand. The potentials have no explicit long-range electrostatics. PET-MAD's energies favour large dipoles more than r²SCAN's do, so it probably exaggerates differences between layers. The slab's free faces can set its gap. The melt's height is fixed by an assumed volume for each oxide, which the added thickness mostly repeats.", "note": "This is one small glass. Its step scatters from glass to glass by 0.6 to 1.2 V, depending on the layer, so only the mean of many is a prediction. A state's shares are as the DFT code divides it among the atoms, and another division would give other shares.", "zero_of_the_shifts": "The blank only adds HfO₂ to HfO₂, which should shift nothing, yet its vacuum step lies 0.26 ± 0.05 V from that of the stack with no layer, for an unknown cause. So the zero of these shifts is unsure by about that much, and those from the blank were mostly more negative than the measured ones. This layer's mean shift is negative from the blank and positive from the stack with no layer, so the calculation doesn't show which way it moves a threshold.", "threshold_shift_of_all_cells_V": {"mean": -0.136, "standard_error": 0.065, "cells": 128, "mean_from_the_stack_with_no_layer": 0.129}, "r2SCAN": {"vacuum_step_hafnia_less_silica_eV": -1.893, "slab_gap_eV": 2.806, "highest_filled_state_shares": {"O": 0.94, "Si": 0.01, "Hf": 0.0, "Pa": 0.01, "Ga": 0.03}, "lowest_empty_state_shares": {"O": 0.1, "Si": 0.0, "Hf": 0.0, "Pa": 0.9, "Ga": 0.0}, "threshold_shift_V": 0.27, "largest_force_left_eV_per_angstrom": 0.065, "dopants": {"Ga": {"effective_coordination_number": 3.91, "oxygen_bond_angstrom": 1.846, "share_of_its_oxygens_on_Si": 0.57, "share_of_its_oxygens_on_Hf": 0.29}, "Pa": {"effective_coordination_number": 4.94, "oxygen_bond_angstrom": 2.162, "share_of_its_oxygens_on_Si": 0.42, "share_of_its_oxygens_on_Hf": 0.33}}, "Si_O_Si_bridges": 41, "oxygens_on_one_Si": 15, "O_O_bonds": 0}, "structure_from_the_learned_potentials": {"cell_angstrom": [10.5, 10.5, 29.0], "elements": "O Si O Si O O O Si Si Si Si O O O O O O O Si O O O O O O O O Si Si O O O Si Si Si Si O O O O O Si O Si Si O O Si O O O Si Si Si O O Si O O O O O O O O O O Si Si O O Si O O O O Hf O Hf O Hf O O O O O O O Hf O O O O Hf O Hf Hf Hf Hf Hf O O O O O O O O Hf Hf O O O O O O O O Hf Hf O O Hf O Hf O O Hf O Hf O Hf O O Hf O Hf O Hf Hf O Hf O O O O Pa O Pa O O O Pa O O O Ga Pa O Ga O O O O O O O O Pa Pa", "tags": "11100011011101111000110011011101001011001111000111100000000100000100000112211211111112122112122122112222121111211122211212222222211211212212112211111111111111111111111111", "positions_angstrom": [[6.079, 3.991, 11.505], [2.637, 8.196, 16.119], [6.289, 2.818, 9.257], [8.991, 2.382, 6.23], [5.299, 9.043, 7.129], [9.316, 6.219, 5.144], [2.34, 8.379, 14.334], [8.577, 0.919, 11.779], [4.609, 7.704, 7.712], [0.755, 5.636, 10.118], [6.048, 2.65, 12.414], [4.191, 9.566, 11.19], [9.418, 9.768, 7.491], [2.751, 2.753, 19.829], [7.1, 5.35, 9.583], [1.495, 7.086, 9.965], [4.474, 4.872, 9.502], [3.86, 3.095, 8.017], [1.38, 1.75, 6.589], [6.755, 5.609, 5.136], [3.63, 7.059, 11.856], [4.484, 7.728, 9.321], [10.026, 8.776, 5.143], [5.055, 3.831, 5.877], [5.046, 1.603, 11.695], [8.308, 1.257, 10.169], [8.08, 2.36, 7.584], [4.629, 8.01, 10.944], [9.78, 6.028, 12.866], [2.002, 6.65, 16.144], [10.437, 7.407, 7.341], [8.519, 9.824, 12.198], [5.292, 5.45, 5.81], [2.692, 6.386, 6.161], [2.481, 0.565, 9.182], [8.342, 5.941, 8.769], [6.158, 7.843, 11.314], [9.804, 5.551, 9.404], [0.071, 2.704, 6.502], [8.96, 0.892, 5.525], [1.857, 4.533, 9.598], [3.832, 0.54, 11.709], [0.412, 5.514, 11.713], [1.072, 8.623, 10.277], [9.948, 10.167, 5.993], [8.339, 5.241, 7.329], [8.464, 3.611, 5.311], [7.369, 1.665, 8.878], [10.01, 1.32, 12.458], [1.734, 9.641, 9.238], [1.223, 0.938, 14.499], [4.161, 2.634, 6.495], [5.199, 0.071, 7.644], [8.218, 5.172, 5.71], [0.951, 0.298, 5.99], [2.693, 2.35, 5.823], [10.4, 7.28, 5.71], [2.547, 5.174, 7.254], [3.906, 0.121, 8.622], [10.021, 8.698, 9.85], [8.208, 7.57, 8.61], [5.4, 6.366, 7.177], [3.919, 6.022, 5.126], [6.625, 0.3, 8.351], [1.715, 1.569, 8.152], [2.682, 1.14, 10.683], [4.995, 1.237, 6.518], [9.597, 8.398, 8.341], [3.162, 4.442, 8.582], [3.12, 7.67, 7.055], [1.366, 6.71, 5.309], [5.949, 4.271, 9.922], [2.61, 4.492, 17.988], [1.723, 9.766, 23.869], [1.724, 6.268, 23.874], [0.108, 4.628, 18.227], [3.839, 4.494, 19.686], [1.721, 2.765, 23.87], [6.589, 9.745, 18.649], [10.236, 6.258, 20.229], [3.898, 1.05, 19.697], [0.799, 3.032, 16.228], [2.686, 6.296, 19.784], [5.261, 6.211, 20.149], [5.277, 2.815, 20.177], [4.128, 4.518, 21.86], [2.673, 1.048, 17.91], [9.378, 4.524, 21.859], [2.874, 8.017, 23.445], [8.091, 2.662, 19.927], [5.4, 0.974, 18.353], [9.381, 8.016, 21.86], [2.77, 9.8, 19.856], [2.87, 1.016, 23.442], [6.649, 1.019, 22.056], [1.464, 6.225, 18.112], [0.288, 9.766, 22.34], [5.539, 6.268, 22.344], [3.896, 8.039, 19.722], [9.416, 8.106, 19.764], [9.375, 1.022, 21.857], [1.403, 4.518, 22.055], [9.414, 9.77, 23.808], [9.412, 2.77, 23.81], [0.103, 2.766, 20.084], [9.416, 6.268, 23.816], [7.868, 0.989, 17.972], [5.471, 0.641, 15.245], [1.374, 9.842, 18.366], [9.335, 4.409, 19.744], [6.653, 4.519, 22.054], [8.846, 2.05, 15.123], [6.947, 9.323, 16.688], [4.195, 8.724, 15.886], [4.124, 1.017, 21.86], [6.975, 6.267, 23.873], [4.165, 9.769, 23.818], [4.204, 5.714, 14.512], [6.602, 2.759, 18.534], [8.12, 1.018, 23.442], [5.258, 9.754, 20.261], [4.165, 6.265, 23.813], [8.124, 8.017, 23.444], [1.408, 8.017, 22.054], [2.871, 4.515, 23.444], [6.972, 2.77, 23.871], [6.655, 8.016, 22.056], [5.535, 2.769, 22.344], [6.974, 9.766, 23.87], [9.251, 1.013, 19.658], [6.146, 6.351, 16.316], [5.536, 9.767, 22.345], [9.413, 9.817, 15.066], [0.112, 9.815, 20.178], [0.285, 2.768, 22.341], [8.116, 9.817, 19.937], [8.122, 4.518, 23.443], [1.399, 1.017, 22.053], [1.337, 2.802, 18.197], [0.287, 6.269, 22.344], [7.697, 4.735, 18.636], [6.378, 6.262, 18.338], [4.13, 8.023, 21.863], [4.162, 2.767, 23.812], [5.67, 3.216, 13.867], [1.216, 9.095, 11.811], [0.194, 2.936, 14.296], [1.828, 4.362, 13.758], [3.387, 0.652, 15.348], [1.71, 9.576, 16.328], [5.193, 4.441, 18.133], [7.822, 7.548, 18.786], [5.086, 4.205, 15.639], [2.741, 8.079, 17.942], [3.373, 0.459, 13.25], [0.206, 7.118, 13.685], [5.925, 8.081, 15.599], [2.408, 6.346, 13.519], [9.533, 4.683, 13.74], [7.42, 8.262, 12.505], [0.129, 0.99, 18.179], [7.44, 1.796, 12.585], [6.528, 2.913, 16.493], [8.521, 6.805, 12.317], [6.794, 8.725, 14.156], [3.54, 2.691, 15.678], [5.33, 8.087, 18.351], [0.223, 8.023, 18.248], [0.275, 9.624, 13.641], [7.575, 0.574, 15.581]]}, "structure_after_r2SCAN": {"cell_angstrom": [10.5, 10.5, 29.0], "elements": "O Si O Si O O O Si Si Si Si O O O O O O O Si O O O O O O O O Si Si O O O Si Si Si Si O O O O O Si O Si Si O O Si O O O Si Si Si O O Si O O O O O O O O O O Si Si O O Si O O O O Hf O Hf O Hf O O O O O O O Hf O O O O Hf O Hf Hf Hf Hf Hf O O O O O O O O Hf Hf O O O O O O O O Hf Hf O O Hf O Hf O O Hf O Hf O Hf O O Hf O Hf O Hf Hf O Hf O O O O Pa O Pa O O O Pa O O O Ga Pa O Ga O O O O O O O O Pa Pa", "tags": "11100011011101111000110011011101001011001111000111100000000100000100000112211211111112122112122122112222121111211122211212222222211211212212112211111111111111111111111111", "positions_angstrom": [[6.151, 3.928, 11.455], [2.639, 8.231, 15.906], [6.265, 2.824, 9.191], [8.991, 2.382, 6.23], [5.299, 9.043, 7.129], [9.316, 6.219, 5.144], [2.378, 8.322, 14.144], [8.606, 0.894, 11.715], [4.609, 7.704, 7.712], [0.769, 5.663, 10.062], [6.069, 2.561, 12.307], [4.145, 9.528, 11.181], [9.418, 9.768, 7.491], [2.767, 2.777, 19.55], [7.094, 5.354, 9.574], [1.519, 7.094, 9.847], [4.468, 4.864, 9.519], [3.86, 3.095, 8.017], [1.38, 1.75, 6.589], [6.755, 5.609, 5.136], [3.657, 7.014, 11.785], [4.448, 7.716, 9.302], [10.026, 8.776, 5.143], [5.055, 3.831, 5.877], [5.119, 1.526, 11.514], [8.3, 1.297, 10.147], [8.08, 2.36, 7.584], [4.636, 7.999, 10.897], [9.763, 6.082, 12.808], [2.029, 6.677, 15.955], [10.437, 7.407, 7.341], [8.613, 9.8, 12.09], [5.292, 5.45, 5.81], [2.692, 6.386, 6.161], [2.481, 0.568, 9.168], [8.342, 5.941, 8.769], [6.182, 7.877, 11.198], [9.797, 5.538, 9.415], [0.071, 2.704, 6.502], [8.96, 0.892, 5.525], [1.852, 4.525, 9.596], [3.855, 0.527, 11.652], [0.473, 5.656, 11.681], [1.084, 8.61, 10.236], [9.948, 10.167, 5.993], [8.339, 5.241, 7.329], [8.464, 3.611, 5.311], [7.353, 1.672, 8.852], [10.022, 1.367, 12.373], [1.72, 9.658, 9.221], [1.292, 0.974, 14.313], [4.161, 2.634, 6.495], [5.199, 0.071, 7.644], [8.218, 5.172, 5.71], [0.951, 0.298, 5.99], [2.693, 2.35, 5.823], [10.4, 7.28, 5.71], [2.547, 5.174, 7.254], [3.906, 0.121, 8.622], [10.025, 8.684, 9.85], [8.208, 7.57, 8.61], [5.4, 6.366, 7.177], [3.919, 6.022, 5.126], [6.625, 0.3, 8.351], [1.715, 1.569, 8.152], [2.679, 1.143, 10.676], [4.995, 1.237, 6.518], [9.597, 8.398, 8.341], [3.162, 4.442, 8.582], [3.12, 7.67, 7.055], [1.366, 6.71, 5.309], [5.954, 4.264, 9.882], [2.591, 4.573, 17.796], [1.706, 9.827, 23.619], [1.707, 6.33, 23.624], [0.09, 4.66, 17.959], [3.845, 4.549, 19.437], [1.704, 2.827, 23.62], [6.607, 9.797, 18.428], [10.266, 6.316, 19.955], [3.911, 1.088, 19.452], [0.917, 3.017, 15.995], [2.68, 6.367, 19.563], [5.253, 6.26, 19.897], [5.278, 2.897, 19.934], [4.111, 4.58, 21.61], [2.709, 1.026, 17.624], [9.36, 4.585, 21.609], [2.857, 8.078, 23.195], [8.1, 2.724, 19.696], [5.426, 1.04, 18.134], [9.364, 8.077, 21.61], [2.756, 9.86, 19.623], [2.853, 1.078, 23.192], [6.632, 1.08, 21.807], [1.438, 6.279, 17.919], [0.271, 9.828, 22.09], [5.522, 6.329, 22.094], [3.884, 8.103, 19.484], [9.411, 8.169, 19.52], [9.357, 1.084, 21.607], [1.386, 4.58, 21.805], [9.397, 9.832, 23.558], [9.395, 2.832, 23.56], [0.102, 2.837, 19.851], [9.399, 6.329, 23.566], [7.884, 1.053, 17.746], [5.474, 0.694, 15.136], [1.357, 9.882, 18.131], [9.338, 4.47, 19.502], [6.636, 4.581, 21.804], [8.936, 2.141, 15.0], [6.967, 9.415, 16.483], [4.171, 8.853, 15.722], [4.107, 1.079, 21.61], [6.958, 6.329, 23.623], [4.148, 9.83, 23.568], [4.172, 5.674, 14.356], [6.625, 2.828, 18.322], [8.103, 1.08, 23.192], [5.252, 9.814, 20.017], [4.148, 6.327, 23.563], [8.107, 8.078, 23.194], [1.391, 8.079, 21.804], [2.853, 4.577, 23.194], [6.955, 2.831, 23.621], [6.638, 8.078, 21.806], [5.518, 2.83, 22.094], [6.957, 9.828, 23.62], [9.262, 1.076, 19.414], [6.146, 6.453, 16.097], [5.519, 9.828, 22.095], [9.354, 9.903, 14.882], [0.116, 9.869, 19.922], [0.268, 2.83, 22.091], [8.129, 9.886, 19.715], [8.105, 4.58, 23.193], [1.382, 1.079, 21.803], [1.336, 2.881, 17.952], [0.27, 6.33, 22.094], [7.684, 4.815, 18.445], [6.375, 6.341, 18.113], [4.113, 8.085, 21.613], [4.145, 2.829, 23.562], [5.626, 3.097, 13.748], [1.224, 9.021, 11.787], [0.224, 2.928, 14.074], [1.845, 4.328, 13.579], [3.382, 0.769, 15.3], [1.638, 9.572, 16.049], [5.198, 4.497, 17.85], [7.798, 7.636, 18.571], [5.189, 4.275, 15.44], [2.717, 8.149, 17.718], [3.487, 0.533, 13.216], [0.149, 7.165, 13.675], [5.92, 8.216, 15.433], [2.385, 6.317, 13.364], [9.528, 4.692, 13.608], [7.449, 8.305, 12.373], [0.163, 1.057, 17.956], [7.436, 1.68, 12.595], [6.654, 2.971, 16.28], [8.5, 6.812, 12.217], [6.732, 8.831, 13.955], [3.679, 2.781, 15.674], [5.317, 8.153, 18.116], [0.201, 8.089, 17.998], [0.328, 9.592, 13.627], [7.537, 0.754, 15.391]]}, "run_times": ["melt and quench of 2 cells with the learned potential PET-MAD, 64 runs (170 atoms): 2,707 to 6,638 s each on 4 vCPUs (AMD EPYC, Intel Xeon).", "r²SCAN relaxation, 128 runs (170 atoms): 291 to 1,567 s each on 16 vCPUs (AMD EPYC, Intel Xeon).", "HSE06 single point, 4 runs (170 atoms): 476 to 1,054 s each on 16 vCPUs (AMD EPYC, Intel Xeon)."]}